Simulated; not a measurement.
{"formula": "Ti2Ta4Al3C3", "space_group": "C2/c", "property": "orbital make-up of the electronic states", "method": {"name": "r²SCAN, with Löwdin's projections of the states", "program": "our DFT code", "known_error": "In our tests on 61 crystals, our DFT code and VASP agreed within 0.05 eV on a centre and 1 point on a share nine times in ten, but another choice of orbitals often changes a share by 10 to 60% of itself, and typically moves a centre by 0.1 eV, or by 0.3 for an early metal's d and 0.7 for a metal's p."}, "notes": ["Our DFT code projects the states on free atoms' orbitals, made orthogonal by Löwdin's method, and our own script averages over energy, so counts and shares are approximate.", "A shell's centre is the mean energy of the middle 80% of its filled states, over all its element's atoms, and its marks are the means around their 10% and 90% points. Its count includes its share of the bonds, so a formally empty shell has one too.", "Energies are from the Fermi level, and states are counted down to −17 eV. A shell may have gaps between its marks, so its centre is a mean and needn't be a level. Weight in a distant band can pull a mark far out, and the centre too.", "Densities of states are of both spins, and are converged to about 5%, except beside narrow peaks and in dips. Those at the Fermi level are averaged over about 0.1 eV, so beside a steep edge they take in its tail.", "The rest of the states lies in shells that aren't named, such as most elements' outer s, or in no orbital, as between the atoms. Most metals' empty p shells aren't projected on, so their neighbours' counts and shares take in part of that weight.", "These states are calculated without spin–orbit coupling, which would split Ta 5d."], "structure": {"cell": {"a": 9.193, "b": 5.306, "c": 14.201, "beta": 102.46}, "sites": [["Ti", "8f", 0.0534, 0.0829, 0.9125], ["Ta", "8f", 0.1128, 0.4147, 0.0888], ["Ta", "8f", 0.2213, 0.4172, 0.4112], ["Al", "4e", 0, 0.5886, 0.25], ["Al", "8f", 0.164, 0.0805, 0.2503], ["C", "4c", 0.25, 0.25, 0], ["C", "8f", 0.0828, 0.2484, 0.5]], "relaxed_in": "r²SCAN", "starting_structure": "a calculated one from the Open Quantum Materials Database"}, "values": {"filled_shells": {"Ti 3d": {"electrons_per_atom": 2.9, "centre_eV": -2.5, "lower_mark_eV": -6.6, "upper_mark_eV": -0.5}, "Ta 5d": {"electrons_per_atom": 3.9, "centre_eV": -3.32, "lower_mark_eV": null, "upper_mark_eV": -0.8}, "Al 3p": {"electrons_per_atom": 2.3, "centre_eV": -3.13, "lower_mark_eV": -7.0, "upper_mark_eV": -1.3}, "C 2p": {"electrons_per_atom": 3.3, "centre_eV": -4.63, "lower_mark_eV": -6.4, "upper_mark_eV": -2.9}}, "states_at_the_fermi_level_per_eV_per_atom": 0.32, "mean_states_per_eV_per_atom_in_ranges_from_the_fermi_level": {"−1.5 to 0 eV": 0.37, "−0.3 to 0 eV": 0.32, "0 to 0.3 eV": 0.28, "0 to 1.5 eV": 0.41}, "shares_at_the_fermi_level_percent": {"Ta 5d": 50, "Ti 3d": 31, "Al 3p": 10, "C 2p": 5, "the rest": 5}, "states_at_the_fermi_level_per_eV_per_atom_of_its_element": {"Ti 3d": 0.59, "Ta 5d": 0.48, "Al 3p": 0.12, "C 2p": 0.06}}, "ground_state": {"method": "r²SCAN", "program": "our DFT code", "energy_above_hull_meV_per_atom": 0, "magnetic_order": "none"}, "notes_on_the_results": {"notes": ["Part of Ta 5d lies far down, among the s bands, which pull its lower mark down to −8.1 eV, so that isn't given as a value.", "Within 1.5 eV of the Fermi level the density of states, per eV and atom and averaged over about 0.1 eV, is highest (0.88) at the upper end of that range. Within 1.5 eV of the Fermi level it is lowest (0.27) at +0.25 eV."]}, "run_times": {"this_property": ["Our DFT code, r²SCAN single point with density of states (24 atoms, 8×8×8 k-mesh, 15×15×15 k-mesh for the density of states): 3.4 min on 16 vCPUs (AMD EPYC)."]}}